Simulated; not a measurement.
{"formula": "Rb5OBr", "space_group": "C2/c", "property": "electric field gradients and quadrupole couplings", "method": {"name": "r²SCAN+rVV10", "program": "dft", "known_error": "In our tests on 74 crystals, 83 quadrupole couplings of various elements lay typically 10% from the measured ones, and within 25% four times in five, though small ones can be far off."}, "notes": ["The gradients are for atoms at rest. Vzz is the tensor's principal value of largest size. A coupling is the size of eQVzz/h, for the isotope's tabulated quadrupole moment Q (Stone, IAEA, INDC(NDS)-0833, 2021). A site's number counts its element's sites in the structure's order."], "caution": "Some of these results are doubtful; see the notes after them.", "values": {"sites": {"Rb1": {"Vzz_1e21_V_per_m2": -12.7, "asymmetry": 0.51, "isotope": "87Rb", "quadrupole_coupling_size_MHz": 40.9, "highest_NQR_line_MHz": 21.3}, "Rb2": {"Vzz_1e21_V_per_m2": -9.43, "asymmetry": 0.26, "isotope": "87Rb", "quadrupole_coupling_size_MHz": 30.4, "highest_NQR_line_MHz": 15.4}, "Rb3": {"Vzz_1e21_V_per_m2": -7.45, "asymmetry": 0.96, "isotope": "87Rb", "quadrupole_coupling_size_MHz": 24.0, "highest_NQR_line_MHz": 13.7}, "O": {"Vzz_1e21_V_per_m2": 1.54, "asymmetry": 0.47, "isotope": "17O", "quadrupole_coupling_size_MHz": 0.951, "highest_NQR_line_MHz": 0.274}, "Br": {"Vzz_1e21_V_per_m2": 2.28, "asymmetry": 0.54, "Vzz_axis": "at 85° to its shortest bond (to Rb)", "isotope": "79Br", "quadrupole_coupling_size_MHz": 17.0, "highest_NQR_line_MHz": 8.91}}}, "structure": {"cell": {"a": 11.553, "b": 13.053, "c": 10.564, "beta": 116.12}, "sites": [["Rb", "4e", 0, 0.7293, 0.25], ["Rb", "8f", 0.128, 0.2598, 0.1644], ["Rb", "8f", 0.2227, 0.0406, 0.9794], ["O", "4c", 0.25, 0.25, 0], ["Br", "4e", 0, 0.4699, 0.25]], "relaxed_in": "r²SCAN+rVV10", "starting_structure": "a calculated one from the Alexandria database"}, "ground_state": {"method": "r²SCAN+rVV10", "program": "dft", "energy_above_hull_meV_per_atom": 78, "magnetic_order": "none"}, "notes_on_the_results": {"notes": ["By Löwdin's projections, Br's p orbital along the axis of Vzz holds 1.94 electrons, and the two across it 1.93 each on average. These counts move charge from anions to cations, so they compare only between sites with like neighbours, and to about 0.03 electron. In our tests an imbalance of under 0.2 electron followed the gradient poorly.", "At Rb1, Rb2, Rb3 and O, a coarser mesh of k-points may change the gradient by up to a quarter, or by 0.04 × 10²¹ V/m² where it is small.", "Where the asymmetry is near 1, Vzz's sign and axis say little."]}, "run_times": {"this_property": ["r²SCAN+rVV10 single point with electric field gradients, 2 runs (14 atoms): 12 s (144 k-points) and 52 s (288 k-points) on 16 vCPUs.", "r²SCAN+rVV10 single point (14 atoms, 128 k-points): 25 s on 16 vCPUs (Intel Xeon).", "Together these used 24 vCPU-minutes."]}}